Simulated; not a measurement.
{"property": "migration barrier of a dopant or an impurity", "host": "AlAs", "host_structure": "zinc-blende", "guest": "Co", "defect": "interstitial Co", "charge": 1, "unpaired_electrons": 2, "choice_of_charge": "A rough first look in r²SCAN tried the charges +3, +2, +1 and 0, and set aside +3, for which it had no lowest form that held its carriers. This one was taken as the lowest of the rest over part of the gap. It needn't be the stable one at a given Fermi level.", "definition": "The highest point of the lowest path that was found on which the guest can travel without end in at least one direction, counted from the defect's lowest form (a form is a relaxed local minimum), at a fixed charge and spin. As for diffusion in equilibrium, the path needn't pass through that form, though a guest that starts there has to get out of it first. The guest may take a host atom's site while that atom stays beside it (within 3.3 Å for the lowest form, unless the path has a lower one, and about 4.7 Å on the way, or 0.3 Å more in the larger cell). It leaves out the energy to form the defect, and any trapping at others.", "method": "Plane-wave PAW DFT in our DFT code, on the host's r²SCAN lattice, with the supercell fixed and all atoms free. Forms were relaxed from many starts and joined by climbing-image elastic bands, in r²SCAN at 420 eV, in 64 sites with 2×2×2 k-points. The search then went on from its low forms and hops in 216 sites with one mean-value k-point. In all it took 61 relaxations and 24 bands in r²SCAN. r²SCAN's barrier is from single points on the deciding structures, at 520 eV with 2×2×2 k-points. HSE06's adds to each of those the change from r²SCAN to HSE06 in the 64-site cell, where both relaxed the forms and the bands. HSE06 had no search of its own. The number of unpaired electrons was held, and a path on which it changes could be lower. A charged cell has a uniform background, and no correction, which would nearly cancel in a barrier. There is no zero-point, thermal, spin–orbit or added dispersion term.", "known_errors": "Against measured barriers of interstitials, r²SCAN missed 13 in covalent semiconductors, mostly silicon, by 0.11 eV on average (at worst 0.75 too low); 5 of H, Li and He in TiO₂, SnO₂ and In₂O₃ by 0.42 eV on average (at worst 1.15 too low); and 10 loosely measured ones, most in nitrides, by 0.43 eV on average (at worst 1.15 too low). HSE06 did about as well. None was of a halogen or in HfO₂, ZrO₂ or Al₂O₃, and a measured barrier can include trapping or be along a harder direction. The search can miss a lower form or path. A second one, with other random starts and twice the effort, moved 3 of 97 barriers by over 0.1 eV. VASP, on the same structures, came within 0.02 eV of 18 r²SCAN barriers of closed-shell defects in hosts with a gap, on average, and 0.11 at worst.", "migration_barrier_eV": {"r2SCAN": 0.8, "HSE06": 0.8}, "r2SCAN_barrier_is_for_travel": "in all three dimensions", "directions": {"about": "These are r²SCAN's as relaxed, and those by extent count from form A. Directions and planes are in the conventional cell, and stand for their equivalents, which together may span more dimensions than one path does. All but the lowest had a lighter search, and so are upper bounds.", "r2SCAN_barriers_by_extent_of_travel_eV": {"in all three dimensions": 0.79}}, "path": {"about": "Structures and energies here are r²SCAN's as relaxed, before the final single points, and energies count from form A. A letter stands for all of a form's copies by symmetry, and a hop may be taken either way. Up to five of the lowest forms are listed, with those on the path. Other atoms than those named may lie well off their sites.", "forms": {"A": {"r2SCAN_energy_eV": 0.0, "is": "Co between the sites. Nearest to the guest are 4 Al at 2.56 Å and 6 As at 2.81 to 2.82 Å."}, "B": {"r2SCAN_energy_eV": 0.41, "is": "Co between the sites. Nearest to the guest are 4 As at 2.42 to 2.54 Å and 6 Al at 2.83 to 2.94 Å."}}, "hops": [{"hop": 1, "between": ["A", "B"], "largest_moves": "Co by 2.5 Å", "r2SCAN_energies_along_it_eV": [0.0, 0.24, 0.79, 0.55, 0.42, 0.4], "is_the_highest": true, "its_moments_or_occupations_change_on_the_way": true}], "a_sequence_of_hops_that_repeats": [1, 1], "at_the_highest_saddle": "Nearest to the guest are 3 Al at 2.40 to 2.54 Å and 3 As at 2.44 to 2.48 Å."}, "r2SCAN_as_relaxed_by_sites_in_the_supercell_eV": {"64": 0.8, "216": 0.79, "64, for the larger cell's form and saddle": 0.8}, "structures": {"about": "The cells are the host's r²SCAN ones. The atoms are those within 4.5 Å of the guest, in Å from it, as r²SCAN relaxed them. The saddle needn't lie beside the lowest form.", "space_group": "F-43m (216)", "conventional_cell_ang": [[5.678, 0.0, 0.0], [0.0, 5.678, 0.0], [0.0, 0.0, 5.678]], "supercell_ang": [[0.0, 0.0, 17.034], [17.034, 0.0, 0.0], [0.0, 17.034, 0.0]], "lowest_form": ["Co 0.00 0.00 0.00", "Al 1.47 -1.48 1.48", "Al 1.47 1.48 -1.48", "Al -1.48 1.48 1.48", "Al -1.48 -1.48 -1.48", "As 2.81 0.00 0.00", "As 0.00 0.00 2.81", "As 0.00 -2.81 0.00", "As 0.00 2.81 0.00", "As 0.00 0.00 -2.82", "As -2.82 0.00 0.00"], "highest_saddle": ["Co 0.00 0.00 0.00", "Al 2.00 0.91 -0.97", "As 0.44 2.33 0.55", "As -2.35 -0.54 0.54", "As 0.45 -0.56 -2.37", "Al -0.98 -2.10 -0.99", "Al -1.01 0.97 2.11", "Al 1.86 -1.96 1.94", "As 3.30 -0.55 0.52", "As 0.46 -0.53 3.39", "As 0.46 -3.41 0.51", "Al -0.98 3.74 -0.91", "Al -0.98 0.89 -3.77", "Al -3.79 0.88 -0.91", "As -2.38 2.30 -2.32"]}, "warnings_in_any_run_including_those_set_aside": {"cutoff_below_recommended": "The cutoff of 420 eV is below the recommended 500 eV.", "changed_orbitals": "An atom's p, d or f electrons moved to other orbitals or atoms between two SCF runs.", "changed_spin": "The magnetic moment of an atom or the cell changed by 0.2 Bohr magnetons between two SCF runs.", "neb_electronic_states": "The barrier may be based on energies from two different electronic states.", "neb_end_point": "The first end point is at least 0.384 eV higher than another geometry on the same side of the energy maximum, so the barrier from this end point is underestimated."}, "run_times": ["a first look at one charge, with several r²SCAN relaxations side by side, in our DFT code (65 atoms): 1,454 s on 16 vCPUs (AMD EPYC).", "a stretch of the search, which is many r²SCAN relaxations and elastic bands, in our DFT code, 8 runs (65 atoms): 2,472 to 7,888 s each on 16 vCPUs (AMD EPYC, Intel Xeon).", "r²SCAN single point, in our DFT code, 4 runs (65 atoms): 31 to 97 s each on 16 vCPUs (AMD EPYC).", "a stretch of the search, which is many r²SCAN relaxations and elastic bands, in our DFT code (217 atoms): 6,594 s on 32 vCPUs (AMD EPYC).", "r²SCAN single point, at the higher cutoff and on the finer mesh, in our DFT code, 2 runs (217 atoms): 557 to 1,055 s each on 16 vCPUs (AMD EPYC).", "relaxations in r²SCAN and then in HSE06, in our DFT code (65 atoms): 477 s on 16 vCPUs (AMD EPYC).", "elastic bands in r²SCAN and then in HSE06, with their ends' relaxations, in our DFT code, 2 runs (65 atoms): 1,789 to 3,746 s each on 32 vCPUs (AMD EPYC, Intel Xeon).", "HSE06 single point, in our DFT code (65 atoms): 725 s on 16 vCPUs (AMD EPYC)."]}